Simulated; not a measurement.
{"formula": "Ca2ScAg3", "space_group": "P4/mmm", "property": "orbital make-up of the electronic states", "method": {"name": "r²SCAN, with Löwdin's projections of the states", "program": "our DFT code", "known_error": "In our tests on 61 crystals, our DFT code and VASP agreed within 0.05 eV on a centre and 1 point on a share nine times in ten, but another choice of orbitals often changes a share by 10 to 60% of itself, and typically moves a centre by 0.1 eV, or by 0.3 for an early metal's d and 0.7 for a metal's p."}, "notes": ["Our DFT code projects the states on free atoms' orbitals, made orthogonal by Löwdin's method, and our own script averages over energy, so counts and shares are approximate.", "A shell's centre is the mean energy of the middle 80% of its filled states, over all its element's atoms, and its marks are the means around their 10% and 90% points. Its count includes its share of the bonds, so a formally empty shell has one too.", "Energies are from the Fermi level, and states are counted down to −12 eV, or −17 for Sc 3d. A shell may have gaps between its marks, so its centre is a mean and needn't be a level. Weight in a distant band can pull a mark far out, and the centre too.", "Densities of states are of both spins, and are converged to about 5%, except beside narrow peaks and in dips. Those at the Fermi level are averaged over about 0.1 eV, so beside a steep edge they take in its tail.", "The empty d shell of Ca is projected on for the shares, and not for the counts.", "The d shells of Ca and Sc are wide enough to take in part of the neighbours' states, so their weight in the filled states and at the Fermi level can be too high."], "caution": "Some of these results are doubtful; see the notes after them.", "structure": {"cell": {"a": 3.566, "c": 10.929}, "sites": [["Ca", "2g", 0, 0, 0.3232], ["Sc", "1a", 0, 0, 0], ["Ag", "1d", 0.5, 0.5, 0.5], ["Ag", "2h", 0.5, 0.5, 0.138]], "relaxed_in": "r²SCAN", "starting_structure": "a calculated one from the Alexandria database"}, "values": {"filled_shells": {"Sc 3d": {"electrons_per_atom": 1.9, "centre_eV": -1.68, "lower_mark_eV": -5.4, "upper_mark_eV": -0.2}, "Ag 4d": {"electrons_per_atom": 9.8, "centre_eV": -5.16, "lower_mark_eV": -5.6, "upper_mark_eV": -4.7}}, "states_at_the_fermi_level_per_eV_per_atom": 0.71, "mean_states_per_eV_per_atom_in_ranges_from_the_fermi_level": {"−1.5 to 0 eV": 0.43, "−0.3 to 0 eV": 0.68, "0 to 0.3 eV": 0.71, "0 to 1.5 eV": 0.76}, "shares_at_the_fermi_level_percent": {"Ca 3d": 33, "Sc 3d": 22, "Ag 4d": 3, "the rest": 41}, "states_at_the_fermi_level_per_eV_per_atom_of_its_element": {"Ca 3d": 0.7, "Sc 3d": 0.94, "Ag 4d": 0.043}}, "ground_state": {"method": "r²SCAN", "program": "our DFT code", "energy_above_hull_meV_per_atom": 30, "magnetic_order": "none"}, "notes_on_the_results": {"notes": ["Within 1.5 eV of the Fermi level the density of states, per eV and atom and averaged over about 0.1 eV, is highest (1.02) at +0.75 eV. Within 1.5 eV of the Fermi level it is lowest (0.25) at −1.45 eV.", "The rest of the states lies in shells that aren't named, such as most elements' outer s, or in no orbital, as between the atoms. At the Fermi level it is so large that the named shells are a poor description. Most metals' empty p shells aren't projected on, so their neighbours' counts and shares take in part of that weight."]}, "run_times": {"this_property": ["Our DFT code, r²SCAN single point with density of states, 2 runs (6 atoms, 400 k-points, 1,944-point k-mesh for the density of states): 31 to 34 s each on 4 vCPUs (AMD EPYC).", "Of these, the runs added for the analysis of the shells (methods run: r²SCAN) used 2.1 vCPU-minutes.", "Of these, the runs added for the analysis of the Fermi level (methods run: r²SCAN) used 2.3 vCPU-minutes.", "A calculation may also rest on runs that weren't added for it."]}}